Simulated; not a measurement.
{"material": "amorphous Ca₀.₈Ta₀.₂O₁.₁₁N₀.₁₂ on GaN", "family": "amorphous insulators on GaN and silicon carbide", "design": {"channel": "GaN", "host": "Ca", "guest": "Ta", "share": 0.2, "nitrogen": 0.1}, "what": "one periodic stack of amorphous Ca₀.₈Ta₀.₂O₁.₁₁N₀.₁₂ and GaN(0001), with two interfaces", "formula": "Ca40Ga120Ta10H18N126O65", "method": "Quenched from the melt with the learned potential PET-MAD, and partly relaxed in r²SCAN with the channel's inner planes held. The barriers use this stack's line-up, HSE06 edges for the channel, and dielectric-dependent PBE0 edges for the vibrating glass. The channel is two mirrored halves, whose backs are capped with hydrogen and face each other across a gap.", "check_against_measurements": {"summary": "Barriers for holes were compared with 18 photoemission values from three groups, mostly of simple oxides on GaN. A change of insulator within one group's values was 0.63 eV off, against 1.03 eV for predicting no change, but among the metal oxides alone it was hardly better than predicting no change. Barriers for electrons failed the same check (1.6 eV off, no better than no change), and oxynitrides, the interface's own dipole and the other properties are unchecked.", "properties": {"barrier for holes": {"bar": "missed, with an error in a change of 0.63 eV, where 0.5 was allowed and predicting no change gives 1.03", "least_change_taken_as_resolved": "0.65 eV"}}, "failed": {"barrier for electrons": "an error in a change of 1.63 eV, against a bar of 0.50 and 1.60 for predicting no change"}}, "known_limit": "Against 12 measured cases on GaN and SiC, ten of this method's conduction edges were within about 0.8 eV, as often high as low. MgO's was about 3 eV too low, and that of an oxide of Al and Ti 1.5 eV too high. So a change in the barrier for electrons between insulators was no better than predicting none.", "caveats": ["By our own rule, a cell is partly crystallised if its cations' strongest Bragg peak is over half a perfect crystal's. Glassy ones have 0.15 to 0.4 of it, and some lie between.", "The hybrid's gaps of these glasses can miss those of real films by about 2 eV either way. Silica's is 9.9 eV against a measured 8.9 (Afanas'ev and Stesmans, 2000), and MgO's barriers on GaN are 2.3 eV for holes and 0.1 for electrons, against a measured 1.2 and 2.8 (Supardan and colleagues, 2019)."], "quench_ps": 13.8, "partly_crystallised": false, "strongest_bragg_peak_of_the_cations": 0.291, "barriers_ev": {"electrons": 0.465, "holes": 1.091}, "r2scan_gap_at_one_k_point_ev": 1.573, "largest_force_left_ev_angstrom": 0.057, "structure_from_learned_potential": {"lattice_angstrom": [[9.567, 5.524, 0.0], [-9.567, 5.524, 0.0], [0.0, 0.0, 50.712]], "sites_fractional": [["Ga", 0.0032, 0.5041, 0.544], ["Ga", 0.1596, 0.8307, 0.5541], ["Ga", 0.0016, 0.0038, 0.5554], ["Ga", 0.1666, 0.3434, 0.5558], ["Ga", 0.3369, 0.6672, 0.5538], ["Ga", 0.3304, 0.168, 0.546], ["Ga", 0.4984, 0.5004, 0.5547], ["Ga", 0.6659, 0.8354, 0.5559], ["Ga", 0.4953, 0.0002, 0.5553], ["Ga", 0.6622, 0.3291, 0.5546], ["Ga", 0.836, 0.6749, 0.5563], ["Ga", 0.8322, 0.1658, 0.5549], ["N", 0.1717, 0.6696, 0.5393], ["N", 0.3278, 0.9986, 0.5404], ["N", 0.1658, 0.1749, 0.5412], ["N", 0.3336, 0.5017, 0.5407], ["N", 0.4998, 0.8361, 0.5412], ["N", 0.5009, 0.3341, 0.5402], ["N", 0.6666, 0.6673, 0.5419], ["N", 0.8345, 0.002, 0.5414], ["N", 0.664, 0.1646, 0.5414], ["N", 0.832, 0.5024, 0.542], ["N", 0.9988, 0.8365, 0.5408], ["N", 0.9975, 0.3328, 0.54], ["Ga", 0.1705, 0.6696, 0.5009], ["Ga", 0.3333, 0.9981, 0.5016], ["Ga", 0.1639, 0.1673, 0.5019], ["Ga", 0.3334, 0.5002, 0.5026], ["Ga", 0.501, 0.8339, 0.5029], ["Ga", 0.5018, 0.3355, 0.5014], ["Ga", 0.6668, 0.6677, 0.5033], ["Ga", 0.8328, 0.9995, 0.5031], ["Ga", 0.6664, 0.1657, 0.5029], ["Ga", 0.8304, 0.5008, 0.5019], ["Ga", 0.9994, 0.8337, 0.5027], ["Ga", 0.9994, 0.3301, 0.5013], ["N", 0.0, 0.5, 0.4894], ["N", 0.1667, 0.8333, 0.4894], ["N", 0.0, 0.0, 0.4894], ["N", 0.1667, 0.3333, 0.4894], ["N", 0.3333, 0.6667, 0.4894], ["N", 0.3333, 0.1667, 0.4894], ["N", 0.5, 0.5, 0.4894], ["N", 0.6667, 0.8333, 0.4894], ["N", 0.5, 0.0, 0.4894], ["N", 0.6667, 0.3333, 0.4894], ["N", 0.8333, 0.6667, 0.4894], ["N", 0.8333, 0.1667, 0.4894], ["Ga", 0.0, 0.5, 0.4508], ["Ga", 0.1667, 0.8333, 0.4508], ["Ga", 0.0, 0.0, 0.4508], ["Ga", 0.1667, 0.3333, 0.4508], ["Ga", 0.3333, 0.6667, 0.4508], ["Ga", 0.3333, 0.1667, 0.4508], ["Ga", 0.5, 0.5, 0.4508], ["Ga", 0.6667, 0.8333, 0.4508], ["Ga", 0.5, 0.0, 0.4508], ["Ga", 0.6667, 0.3333, 0.4508], ["Ga", 0.8333, 0.6667, 0.4508], ["Ga", 0.8333, 0.1667, 0.4508], ["N", 0.1667, 0.6667, 0.4382], ["N", 0.3333, 1.0, 0.4382], ["N", 0.1667, 0.1667, 0.4382], ["N", 0.3333, 0.5, 0.4382], ["N", 0.5, 0.8333, 0.4382], ["N", 0.5, 0.3333, 0.4382], ["N", 0.6667, 0.6667, 0.4382], ["N", 0.8333, 1.0, 0.4382], ["N", 0.6667, 0.1667, 0.4382], ["N", 0.8333, 0.5, 0.4382], ["N", 0.0, 0.8333, 0.4382], ["N", 1.0, 0.3333, 0.4382], ["Ga", 0.1667, 0.6667, 0.3996], ["Ga", 0.3333, 1.0, 0.3996], ["Ga", 0.1667, 0.1667, 0.3996], ["Ga", 0.3333, 0.5, 0.3996], ["Ga", 0.5, 0.8333, 0.3996], ["Ga", 0.5, 0.3333, 0.3996], ["Ga", 0.6667, 0.6667, 0.3996], ["Ga", 0.8333, 1.0, 0.3996], ["Ga", 0.6667, 0.1667, 0.3996], ["Ga", 0.8333, 0.5, 0.3996], ["Ga", 0.0, 0.8333, 0.3996], ["Ga", 1.0, 0.3333, 0.3996], ["N", 0.0, 0.5, 0.387], ["N", 0.1667, 0.8333, 0.387], ["N", 0.0, 0.0, 0.387], ["N", 0.1667, 0.3333, 0.387], ["N", 0.3333, 0.6667, 0.387], ["N", 0.3333, 0.1667, 0.387], ["N", 0.5, 0.5, 0.387], ["N", 0.6667, 0.8333, 0.387], ["N", 0.5, 0.0, 0.387], ["N", 0.6667, 0.3333, 0.387], ["N", 0.8333, 0.6667, 0.387], ["N", 0.8333, 0.1667, 0.387], ["Ga", 0.0, 0.5, 0.3484], ["Ga", 0.1667, 0.8333, 0.3484], ["Ga", 0.0, 0.0, 0.3484], ["Ga", 0.1667, 0.3333, 0.3484], ["Ga", 0.3333, 0.6667, 0.3484], ["Ga", 0.3333, 0.1667, 0.3484], ["Ga", 0.5, 0.5, 0.3484], ["Ga", 0.6667, 0.8333, 0.3484], ["Ga", 0.5, 0.0, 0.3484], ["Ga", 0.6667, 0.3333, 0.3484], ["Ga", 0.8333, 0.6667, 0.3484], ["Ga", 0.8333, 0.1667, 0.3484], ["N", 0.1667, 0.6667, 0.3358], ["N", 0.3333, 1.0, 0.3358], ["N", 0.1667, 0.1667, 0.3358], ["N", 0.3333, 0.5, 0.3358], ["N", 0.5, 0.8333, 0.3358], ["N", 0.5, 0.3333, 0.3358], ["N", 0.6667, 0.6667, 0.3358], ["N", 0.8333, 1.0, 0.3358], ["N", 0.6667, 0.1667, 0.3358], ["N", 0.8333, 0.5, 0.3358], ["N", 0.0, 0.8333, 0.3358], ["N", 1.0, 0.3333, 0.3358], ["H", 0.3333, 1.0, 0.3157], ["H", 0.1667, 0.1667, 0.3157], ["H", 0.3333, 0.5, 0.3157], ["H", 0.5, 0.8333, 0.3157], ["H", 0.6667, 0.6667, 0.3157], ["H", 0.6667, 0.1667, 0.3157], ["H", 0.8333, 0.5, 0.3157], ["H", 0.0, 0.8333, 0.3157], ["H", 1.0, 0.3333, 0.3157], ["Ga", 0.9973, 0.4948, 0.9991], ["Ga", 0.1763, 0.8558, 0.9982], ["Ga", 0.9977, 0.0155, 0.001], ["Ga", 0.1499, 0.3104, 0.0023], ["Ga", 0.3225, 0.6625, 0.9981], ["Ga", 0.3413, 0.1737, 0.9994], ["Ga", 0.4985, 0.5099, 0.9981], ["Ga", 0.6766, 0.8311, 0.0], ["Ga", 0.5181, 0.9969, 0.9987], ["Ga", 0.6655, 0.3309, 0.9971], ["Ga", 0.8396, 0.6645, 0.9954], ["Ga", 0.8544, 0.1702, 0.0006], ["N", 0.1612, 0.6742, 0.0107], ["N", 0.3509, 0.009, 0.0116], ["N", 0.1748, 0.1619, 0.015], ["N", 0.3217, 0.4923, 0.0109], ["N", 0.4996, 0.8216, 0.0116], ["N", 0.5047, 0.3421, 0.0114], ["N", 0.673, 0.6633, 0.0117], ["N", 0.8291, 0.998, 0.0152], ["N", 0.6795, 0.1702, 0.0109], ["N", 0.8323, 0.4975, 0.0111], ["N", 0.9999, 0.8412, 0.01], ["N", 0.0032, 0.3397, 0.0152], ["Ga", 0.1656, 0.6677, 0.05], ["Ga", 0.3359, 0.0013, 0.0504], ["Ga", 0.1681, 0.1658, 0.0524], ["Ga", 0.3321, 0.4993, 0.0503], ["Ga", 0.4999, 0.8315, 0.0504], ["Ga", 0.5012, 0.3351, 0.0501], ["Ga", 0.6682, 0.6658, 0.0503], ["Ga", 0.8324, 0.9995, 0.0524], ["Ga", 0.6686, 0.1678, 0.0501], ["Ga", 0.8327, 0.4997, 0.0499], ["Ga", 0.9992, 0.8336, 0.0498], ["Ga", 0.9999, 0.3345, 0.0525], ["N", 0.0, 0.5, 0.0638], ["N", 0.1667, 0.8333, 0.0638], ["N", 0.0, 0.0, 0.0638], ["N", 0.1667, 0.3333, 0.0638], ["N", 0.3333, 0.6667, 0.0638], ["N", 0.3333, 0.1667, 0.0638], ["N", 0.5, 0.5, 0.0638], ["N", 0.6667, 0.8333, 0.0638], ["N", 0.5, 0.0, 0.0638], ["N", 0.6667, 0.3333, 0.0638], ["N", 0.8333, 0.6667, 0.0638], ["N", 0.8333, 0.1667, 0.0638], ["Ga", 0.0, 0.5, 0.1024], ["Ga", 0.1667, 0.8333, 0.1024], ["Ga", 0.0, 0.0, 0.1024], ["Ga", 0.1667, 0.3333, 0.1024], ["Ga", 0.3333, 0.6667, 0.1024], ["Ga", 0.3333, 0.1667, 0.1024], ["Ga", 0.5, 0.5, 0.1024], ["Ga", 0.6667, 0.8333, 0.1024], ["Ga", 0.5, 0.0, 0.1024], ["Ga", 0.6667, 0.3333, 0.1024], ["Ga", 0.8333, 0.6667, 0.1024], ["Ga", 0.8333, 0.1667, 0.1024], ["N", 0.1667, 0.6667, 0.1151], ["N", 0.3333, 1.0, 0.1151], ["N", 0.1667, 0.1667, 0.1151], ["N", 0.3333, 0.5, 0.1151], ["N", 0.5, 0.8333, 0.1151], ["N", 0.5, 0.3333, 0.1151], ["N", 0.6667, 0.6667, 0.1151], ["N", 0.8333, 1.0, 0.1151], ["N", 0.6667, 0.1667, 0.1151], ["N", 0.8333, 0.5, 0.1151], ["N", 0.0, 0.8333, 0.1151], ["N", 1.0, 0.3333, 0.1151], ["Ga", 0.1667, 0.6667, 0.1536], ["Ga", 0.3333, 1.0, 0.1536], ["Ga", 0.1667, 0.1667, 0.1536], ["Ga", 0.3333, 0.5, 0.1536], ["Ga", 0.5, 0.8333, 0.1536], ["Ga", 0.5, 0.3333, 0.1536], ["Ga", 0.6667, 0.6667, 0.1536], ["Ga", 0.8333, 1.0, 0.1536], ["Ga", 0.6667, 0.1667, 0.1536], ["Ga", 0.8333, 0.5, 0.1536], ["Ga", 0.0, 0.8333, 0.1536], ["Ga", 1.0, 0.3333, 0.1536], ["N", 0.0, 0.5, 0.1663], ["N", 0.1667, 0.8333, 0.1663], ["N", 0.0, 0.0, 0.1663], ["N", 0.1667, 0.3333, 0.1663], ["N", 0.3333, 0.6667, 0.1663], ["N", 0.3333, 0.1667, 0.1663], ["N", 0.5, 0.5, 0.1663], ["N", 0.6667, 0.8333, 0.1663], ["N", 0.5, 0.0, 0.1663], ["N", 0.6667, 0.3333, 0.1663], ["N", 0.8333, 0.6667, 0.1663], ["N", 0.8333, 0.1667, 0.1663], ["Ga", 0.0, 0.5, 0.2049], ["Ga", 0.1667, 0.8333, 0.2049], ["Ga", 0.0, 0.0, 0.2049], ["Ga", 0.1667, 0.3333, 0.2049], ["Ga", 0.3333, 0.6667, 0.2049], ["Ga", 0.3333, 0.1667, 0.2049], ["Ga", 0.5, 0.5, 0.2049], ["Ga", 0.6667, 0.8333, 0.2049], ["Ga", 0.5, 0.0, 0.2049], ["Ga", 0.6667, 0.3333, 0.2049], ["Ga", 0.8333, 0.6667, 0.2049], ["Ga", 0.8333, 0.1667, 0.2049], ["N", 0.1667, 0.6667, 0.2175], ["N", 0.3333, 1.0, 0.2175], ["N", 0.1667, 0.1667, 0.2175], ["N", 0.3333, 0.5, 0.2175], ["N", 0.5, 0.8333, 0.2175], ["N", 0.5, 0.3333, 0.2175], ["N", 0.6667, 0.6667, 0.2175], ["N", 0.8333, 1.0, 0.2175], ["N", 0.6667, 0.1667, 0.2175], ["N", 0.8333, 0.5, 0.2175], ["N", 0.0, 0.8333, 0.2175], ["N", 1.0, 0.3333, 0.2175], ["H", 0.3333, 1.0, 0.2376], ["H", 0.1667, 0.1667, 0.2376], ["H", 0.3333, 0.5, 0.2376], ["H", 0.5, 0.8333, 0.2376], ["H", 0.6667, 0.6667, 0.2376], ["H", 0.6667, 0.1667, 0.2376], ["H", 0.8333, 0.5, 0.2376], ["H", 0.0, 0.8333, 0.2376], ["H", 1.0, 0.3333, 0.2376], ["Ta", 0.0183, 0.6494, 0.8797], ["Ca", 0.7829, 0.7462, 0.9323], ["O", 0.3453, 0.4717, 0.7722], ["O", 0.6023, 0.1343, 0.6469], ["O", 0.2661, 0.8194, 0.6411], ["O", 0.8604, 0.5058, 0.636], ["Ta", 0.4537, 0.9298, 0.8152], ["O", 0.8668, 0.6442, 0.9592], ["O", 0.2992, 0.7321, 0.8105], ["O", 0.1336, 0.9682, 0.7179], ["O", 0.9422, 0.8278, 0.6616], ["N", 0.0079, 0.1698, 0.9736], ["Ca", 0.4507, 0.2319, 0.8151], ["Ca", 0.8184, 0.4069, 0.9351], ["Ca", 0.1747, 0.4284, 0.9485], ["O", 0.8402, 0.5926, 0.8928], ["O", 0.1257, 0.8402, 0.8682], ["Ta", 0.3145, 0.8184, 0.6055], ["Ca", 0.3734, 0.661, 0.6944], ["Ca", 0.0297, 0.7468, 0.6967], ["O", 0.8673, 0.5996, 0.7242], ["Ca", 0.1044, 0.7809, 0.8146], ["O", 0.8107, 0.2918, 0.696], ["Ca", 0.1998, 0.5273, 0.8355], ["O", 0.8299, 0.9968, 0.849], ["O", 0.4559, 0.9349, 0.8545], ["Ca", 0.8857, 0.3998, 0.6026], ["Ca", 0.0045, 0.9572, 0.7537], ["Ca", 0.7485, 0.0989, 0.6731], ["N", 0.4602, 0.9935, 0.5919], ["Ca", 0.015, 0.7285, 0.6289], ["O", 0.858, 0.5273, 0.7959], ["Ca", 0.9264, 0.238, 0.7257], ["Ta", 0.3333, 0.0106, 0.8672], ["O", 0.9468, 0.9501, 0.9176], ["O", 0.4875, 0.2554, 0.7627], ["O", 0.4605, 0.9144, 0.7719], ["Ta", 0.5581, 0.1273, 0.765], ["O", 0.5597, 0.8805, 0.6839], ["Ca", 0.7016, 0.3606, 0.6658], ["O", 0.0911, 0.8172, 0.7712], ["N", 0.1493, 0.7835, 0.5894], ["O", 0.2105, 0.1126, 0.8735], ["O", 0.6256, 0.4402, 0.8331], ["Ca", 0.67, 0.0254, 0.6138], ["O", 0.2776, 0.4114, 0.861], ["O", 0.102, 0.6095, 0.9066], ["O", 0.083, 0.2026, 0.7549], ["O", 0.9957, 0.4561, 0.9627], ["O", 0.8455, 0.0267, 0.6428], ["Ca", 0.6554, 0.3682, 0.8765], ["Ca", 0.801, 0.0378, 0.9408], ["O", 0.7275, 0.8476, 0.965], ["Ca", 0.5091, 0.771, 0.9466], ["O", 0.4827, 0.3832, 0.898], ["O", 0.0856, 0.4606, 0.7483], ["Ca", 0.9806, 0.5962, 0.7582], ["Ca", 0.7423, 0.8254, 0.6802], ["Ta", 0.7799, 0.8818, 0.8195], ["O", 0.3224, 0.1416, 0.6747], ["Ta", 0.2987, 0.3026, 0.8858], ["Ca", 0.8471, 0.8676, 0.614], ["Ca", 0.0362, 0.1886, 0.6159], ["O", 0.222, 0.2858, 0.6475], ["Ca", 0.084, 0.0567, 0.6782], ["O", 0.8464, 0.6849, 0.5924], ["Ca", 0.4806, 0.7088, 0.7781], ["N", 0.8626, 0.7617, 0.8323], ["Ca", 0.4766, 0.1796, 0.6192], ["Ca", 0.2679, 0.8699, 0.7417], ["O", 0.4891, 0.5504, 0.9623], ["Ca", 0.1055, 0.6881, 0.9489], ["Ca", 0.6544, 0.027, 0.8824], ["O", 0.661, 0.6722, 0.7942], ["O", 0.1511, 0.3743, 0.5905], ["Ca", 0.9727, 0.9467, 0.8751], ["O", 0.8469, 0.1899, 0.5908], ["O", 0.2084, 0.2968, 0.9168], ["O", 0.6651, 0.3325, 0.5906], ["O", 0.3436, 0.6733, 0.5912], ["O", 0.4778, 0.0564, 0.7278], ["O", 0.7299, 0.2473, 0.9007], ["O", 0.6339, 0.3079, 0.9607], ["Ca", 0.7153, 0.3724, 0.7241], ["O", 0.068, 0.3719, 0.8033], ["O", 0.8836, 0.9792, 0.7916], ["Ca", 0.6664, 0.5107, 0.6126], ["O", 0.3045, 0.9825, 0.8229], ["O", 0.6483, 0.8842, 0.9121], ["O", 0.3766, 0.004, 0.9015], ["O", 0.5945, 0.8641, 0.8147], ["O", 0.6717, 0.8509, 0.5914], ["O", 0.3018, 0.3535, 0.7052], ["Ca", 0.3491, 0.1712, 0.7191], ["Ca", 0.3984, 0.9625, 0.6765], ["N", 0.5809, 0.1285, 0.8049], ["O", 0.2883, 0.6532, 0.9617], ["Ta", 0.3862, 0.3552, 0.6705], ["O", 0.5539, 0.9843, 0.9634], ["O", 0.3337, 0.194, 0.9631], ["O", 0.8414, 0.0127, 0.7081], ["O", 0.0239, 0.021, 0.5907], ["O", 0.1962, 0.9036, 0.9622], ["O", 0.5155, 0.7014, 0.7325], ["Ta", 0.1507, 0.3743, 0.7707], ["Ca", 0.8274, 0.2942, 0.8007], ["O", 0.4623, 0.192, 0.858], ["Ca", 0.4805, 0.4848, 0.7337], ["Ca", 0.3412, 0.4939, 0.617], ["Ca", 0.4332, 0.0663, 0.9454], ["O", 0.5488, 0.3811, 0.6994], ["O", 0.0212, 0.5593, 0.849], ["Ta", 0.7498, 0.5931, 0.8134], ["Ca", 0.4919, 0.3805, 0.9434], ["Ca", 0.6146, 0.9328, 0.7263], ["O", 0.243, 0.7646, 0.7032], ["Ca", 0.123, 0.0669, 0.9449], ["N", 0.7487, 0.2219, 0.7566], ["O", 0.4803, 0.4712, 0.5896], ["O", 0.5233, 0.3686, 0.644], ["O", 0.4391, 0.5494, 0.6627]]}, "structure_after_r2scan": {"lattice_angstrom": [[9.567, 5.524, 0.0], [-9.567, 5.524, 0.0], [0.0, 0.0, 50.712]], "sites_fractional": [["Ga", 0.0033, 0.5037, 0.5444], ["Ga", 0.1589, 0.8292, 0.5544], ["Ga", 0.0019, 0.003, 0.5553], ["Ga", 0.1665, 0.3409, 0.5563], ["Ga", 0.3363, 0.6656, 0.5537], ["Ga", 0.3305, 0.1673, 0.5464], ["Ga", 0.498, 0.4996, 0.5549], ["Ga", 0.6649, 0.8343, 0.5556], ["Ga", 0.494, 0.9987, 0.5555], ["Ga", 0.661, 0.327, 0.5548], ["Ga", 0.835, 0.6728, 0.5563], ["Ga", 0.8321, 0.1644, 0.5554], ["N", 0.1717, 0.6691, 0.5395], ["N", 0.3272, 0.9975, 0.5406], ["N", 0.1656, 0.1733, 0.5413], ["N", 0.3327, 0.4999, 0.541], ["N", 0.4988, 0.8348, 0.5412], ["N", 0.5007, 0.3336, 0.5404], ["N", 0.6662, 0.6665, 0.542], ["N", 0.8344, 0.0012, 0.5415], ["N", 0.6638, 0.1632, 0.5417], ["N", 0.8313, 0.5006, 0.5421], ["N", 0.9981, 0.835, 0.541], ["N", 0.9978, 0.3321, 0.5406], ["Ga", 0.1705, 0.6696, 0.501], ["Ga", 0.3331, 0.9979, 0.5018], ["Ga", 0.164, 0.1672, 0.502], ["Ga", 0.3333, 0.5, 0.5027], ["Ga", 0.5008, 0.8339, 0.5029], ["Ga", 0.5018, 0.3355, 0.5016], ["Ga", 0.6667, 0.6675, 0.5033], ["Ga", 0.8329, 0.9995, 0.5031], ["Ga", 0.6663, 0.1654, 0.5031], ["Ga", 0.8303, 0.5007, 0.502], ["Ga", 0.9993, 0.8336, 0.5028], ["Ga", 0.9995, 0.33, 0.5017], ["N", 0.0, 0.5, 0.4894], ["N", 0.1667, 0.8333, 0.4894], ["N", 0.0, 0.0, 0.4894], ["N", 0.1667, 0.3333, 0.4894], ["N", 0.3333, 0.6667, 0.4894], ["N", 0.3333, 0.1667, 0.4894], ["N", 0.5, 0.5, 0.4894], ["N", 0.6667, 0.8333, 0.4894], ["N", 0.5, 0.0, 0.4894], ["N", 0.6667, 0.3333, 0.4894], ["N", 0.8333, 0.6667, 0.4894], ["N", 0.8333, 0.1667, 0.4894], ["Ga", 0.0, 0.5, 0.4508], ["Ga", 0.1667, 0.8333, 0.4508], ["Ga", 0.0, 0.0, 0.4508], ["Ga", 0.1667, 0.3333, 0.4508], ["Ga", 0.3333, 0.6667, 0.4508], ["Ga", 0.3333, 0.1667, 0.4508], ["Ga", 0.5, 0.5, 0.4508], ["Ga", 0.6667, 0.8333, 0.4508], ["Ga", 0.5, 0.0, 0.4508], ["Ga", 0.6667, 0.3333, 0.4508], ["Ga", 0.8333, 0.6667, 0.4508], ["Ga", 0.8333, 0.1667, 0.4508], ["N", 0.1667, 0.6667, 0.4382], ["N", 0.3333, 1.0, 0.4382], ["N", 0.1667, 0.1667, 0.4382], ["N", 0.3333, 0.5, 0.4382], ["N", 0.5, 0.8333, 0.4382], ["N", 0.5, 0.3333, 0.4382], ["N", 0.6667, 0.6667, 0.4382], ["N", 0.8333, 1.0, 0.4382], ["N", 0.6667, 0.1667, 0.4382], ["N", 0.8333, 0.5, 0.4382], ["N", 0.0, 0.8333, 0.4382], ["N", 1.0, 0.3333, 0.4382], ["Ga", 0.1667, 0.6667, 0.3996], ["Ga", 0.3333, 1.0, 0.3996], ["Ga", 0.1667, 0.1667, 0.3996], ["Ga", 0.3333, 0.5, 0.3996], ["Ga", 0.5, 0.8333, 0.3996], ["Ga", 0.5, 0.3333, 0.3996], ["Ga", 0.6667, 0.6667, 0.3996], ["Ga", 0.8333, 1.0, 0.3996], ["Ga", 0.6667, 0.1667, 0.3996], ["Ga", 0.8333, 0.5, 0.3996], ["Ga", 0.0, 0.8333, 0.3996], ["Ga", 1.0, 0.3333, 0.3996], ["N", 0.0, 0.5, 0.387], ["N", 0.1667, 0.8333, 0.387], ["N", 0.0, 0.0, 0.387], ["N", 0.1667, 0.3333, 0.387], ["N", 0.3333, 0.6667, 0.387], ["N", 0.3333, 0.1667, 0.387], ["N", 0.5, 0.5, 0.387], ["N", 0.6667, 0.8333, 0.387], ["N", 0.5, 0.0, 0.387], ["N", 0.6667, 0.3333, 0.387], ["N", 0.8333, 0.6667, 0.387], ["N", 0.8333, 0.1667, 0.387], ["Ga", 0.0, 0.5, 0.3484], ["Ga", 0.1667, 0.8333, 0.3484], ["Ga", 0.0, 0.0, 0.3484], ["Ga", 0.1667, 0.3333, 0.3484], ["Ga", 0.3333, 0.6667, 0.3484], ["Ga", 0.3333, 0.1667, 0.3484], ["Ga", 0.5, 0.5, 0.3484], ["Ga", 0.6667, 0.8333, 0.3484], ["Ga", 0.5, 0.0, 0.3484], ["Ga", 0.6667, 0.3333, 0.3484], ["Ga", 0.8333, 0.6667, 0.3484], ["Ga", 0.8333, 0.1667, 0.3484], ["N", 0.1667, 0.6667, 0.3358], ["N", 0.3333, 1.0, 0.3358], ["N", 0.1667, 0.1667, 0.3358], ["N", 0.3333, 0.5, 0.3358], ["N", 0.5, 0.8333, 0.3358], ["N", 0.5, 0.3333, 0.3358], ["N", 0.6667, 0.6667, 0.3358], ["N", 0.8333, 1.0, 0.3358], ["N", 0.6667, 0.1667, 0.3358], ["N", 0.8333, 0.5, 0.3358], ["N", 0.0, 0.8333, 0.3358], ["N", 1.0, 0.3333, 0.3358], ["H", 0.3333, 1.0, 0.3157], ["H", 0.1667, 0.1667, 0.3157], ["H", 0.3333, 0.5, 0.3157], ["H", 0.5, 0.8333, 0.3157], ["H", 0.6667, 0.6667, 0.3157], ["H", 0.6667, 0.1667, 0.3157], ["H", 0.8333, 0.5, 0.3157], ["H", 0.0, 0.8333, 0.3157], ["H", 1.0, 0.3333, 0.3157], ["Ga", 0.9924, 0.4899, 0.9994], ["Ga", 0.1748, 0.8538, 0.9984], ["Ga", 0.9965, 0.015, 0.001], ["Ga", 0.1504, 0.3113, 0.0009], ["Ga", 0.3175, 0.6553, 0.9983], ["Ga", 0.3373, 0.1724, 0.0001], ["Ga", 0.5029, 0.5117, 0.9982], ["Ga", 0.675, 0.8316, 0.0011], ["Ga", 0.5148, 0.9946, 0.9991], ["Ga", 0.6613, 0.3287, 0.9973], ["Ga", 0.8398, 0.6639, 0.9965], ["Ga", 0.8535, 0.1693, 0.0002], ["N", 0.1581, 0.6709, 0.0104], ["N", 0.3489, 0.0079, 0.0117], ["N", 0.1715, 0.1624, 0.0149], ["N", 0.3238, 0.4907, 0.0107], ["N", 0.4959, 0.8188, 0.0116], ["N", 0.5027, 0.3411, 0.0115], ["N", 0.6745, 0.665, 0.0124], ["N", 0.8295, 0.9991, 0.0154], ["N", 0.6778, 0.1686, 0.0107], ["N", 0.8292, 0.4946, 0.0114], ["N", 0.0002, 0.8415, 0.0103], ["N", 0.0035, 0.3378, 0.0149], ["Ga", 0.165, 0.6673, 0.05], ["Ga", 0.3357, 0.0013, 0.0505], ["Ga", 0.1676, 0.1662, 0.0523], ["Ga", 0.3321, 0.4985, 0.0502], ["Ga", 0.4991, 0.831, 0.0505], ["Ga", 0.5009, 0.3351, 0.0503], ["Ga", 0.6683, 0.6659, 0.0506], ["Ga", 0.8328, 0.0, 0.0526], ["Ga", 0.6688, 0.1677, 0.05], ["Ga", 0.8321, 0.4992, 0.0501], ["Ga", 0.9992, 0.8341, 0.0499], ["Ga", 0.0002, 0.3342, 0.0523], ["N", 0.0, 0.5, 0.0638], ["N", 0.1667, 0.8333, 0.0638], ["N", 0.0, 0.0, 0.0638], ["N", 0.1667, 0.3333, 0.0638], ["N", 0.3333, 0.6667, 0.0638], ["N", 0.3333, 0.1667, 0.0638], ["N", 0.5, 0.5, 0.0638], ["N", 0.6667, 0.8333, 0.0638], ["N", 0.5, 0.0, 0.0638], ["N", 0.6667, 0.3333, 0.0638], ["N", 0.8333, 0.6667, 0.0638], ["N", 0.8333, 0.1667, 0.0638], ["Ga", 0.0, 0.5, 0.1024], ["Ga", 0.1667, 0.8333, 0.1024], ["Ga", 0.0, 0.0, 0.1024], ["Ga", 0.1667, 0.3333, 0.1024], ["Ga", 0.3333, 0.6667, 0.1024], ["Ga", 0.3333, 0.1667, 0.1024], ["Ga", 0.5, 0.5, 0.1024], ["Ga", 0.6667, 0.8333, 0.1024], ["Ga", 0.5, 0.0, 0.1024], ["Ga", 0.6667, 0.3333, 0.1024], ["Ga", 0.8333, 0.6667, 0.1024], ["Ga", 0.8333, 0.1667, 0.1024], ["N", 0.1667, 0.6667, 0.1151], ["N", 0.3333, 1.0, 0.1151], ["N", 0.1667, 0.1667, 0.1151], ["N", 0.3333, 0.5, 0.1151], ["N", 0.5, 0.8333, 0.1151], ["N", 0.5, 0.3333, 0.1151], ["N", 0.6667, 0.6667, 0.1151], ["N", 0.8333, 1.0, 0.1151], ["N", 0.6667, 0.1667, 0.1151], ["N", 0.8333, 0.5, 0.1151], ["N", 0.0, 0.8333, 0.1151], ["N", 1.0, 0.3333, 0.1151], ["Ga", 0.1667, 0.6667, 0.1536], ["Ga", 0.3333, 1.0, 0.1536], ["Ga", 0.1667, 0.1667, 0.1536], ["Ga", 0.3333, 0.5, 0.1536], ["Ga", 0.5, 0.8333, 0.1536], ["Ga", 0.5, 0.3333, 0.1536], ["Ga", 0.6667, 0.6667, 0.1536], ["Ga", 0.8333, 1.0, 0.1536], ["Ga", 0.6667, 0.1667, 0.1536], ["Ga", 0.8333, 0.5, 0.1536], ["Ga", 0.0, 0.8333, 0.1536], ["Ga", 1.0, 0.3333, 0.1536], ["N", 0.0, 0.5, 0.1663], ["N", 0.1667, 0.8333, 0.1663], ["N", 0.0, 0.0, 0.1663], ["N", 0.1667, 0.3333, 0.1663], ["N", 0.3333, 0.6667, 0.1663], ["N", 0.3333, 0.1667, 0.1663], ["N", 0.5, 0.5, 0.1663], ["N", 0.6667, 0.8333, 0.1663], ["N", 0.5, 0.0, 0.1663], ["N", 0.6667, 0.3333, 0.1663], ["N", 0.8333, 0.6667, 0.1663], ["N", 0.8333, 0.1667, 0.1663], ["Ga", 0.0, 0.5, 0.2049], ["Ga", 0.1667, 0.8333, 0.2049], ["Ga", 0.0, 0.0, 0.2049], ["Ga", 0.1667, 0.3333, 0.2049], ["Ga", 0.3333, 0.6667, 0.2049], ["Ga", 0.3333, 0.1667, 0.2049], ["Ga", 0.5, 0.5, 0.2049], ["Ga", 0.6667, 0.8333, 0.2049], ["Ga", 0.5, 0.0, 0.2049], ["Ga", 0.6667, 0.3333, 0.2049], ["Ga", 0.8333, 0.6667, 0.2049], ["Ga", 0.8333, 0.1667, 0.2049], ["N", 0.1667, 0.6667, 0.2175], ["N", 0.3333, 1.0, 0.2175], ["N", 0.1667, 0.1667, 0.2175], ["N", 0.3333, 0.5, 0.2175], ["N", 0.5, 0.8333, 0.2175], ["N", 0.5, 0.3333, 0.2175], ["N", 0.6667, 0.6667, 0.2175], ["N", 0.8333, 1.0, 0.2175], ["N", 0.6667, 0.1667, 0.2175], ["N", 0.8333, 0.5, 0.2175], ["N", 0.0, 0.8333, 0.2175], ["N", 1.0, 0.3333, 0.2175], ["H", 0.3333, 1.0, 0.2376], ["H", 0.1667, 0.1667, 0.2376], ["H", 0.3333, 0.5, 0.2376], ["H", 0.5, 0.8333, 0.2376], ["H", 0.6667, 0.6667, 0.2376], ["H", 0.6667, 0.1667, 0.2376], ["H", 0.8333, 0.5, 0.2376], ["H", 0.0, 0.8333, 0.2376], ["H", 1.0, 0.3333, 0.2376], ["Ta", 0.0212, 0.6118, 0.8814], ["Ca", 0.7599, 0.7318, 0.9366], ["O", 0.3367, 0.4538, 0.7761], ["O", 0.6021, 0.1316, 0.6476], ["O", 0.267, 0.8147, 0.6411], ["O", 0.858, 0.5005, 0.6366], ["Ta", 0.4465, 0.9227, 0.8166], ["O", 0.8687, 0.6454, 0.9606], ["O", 0.2944, 0.7201, 0.8127], ["O", 0.1381, 0.9623, 0.72], ["O", 0.9508, 0.8284, 0.6628], ["N", 0.0047, 0.1676, 0.9728], ["Ca", 0.4367, 0.2227, 0.8169], ["Ca", 0.8031, 0.3929, 0.9355], ["Ca", 0.1477, 0.4193, 0.9427], ["O", 0.8437, 0.555, 0.8937], ["O", 0.1242, 0.8042, 0.87], ["Ta", 0.3118, 0.8137, 0.6053], ["Ca", 0.3693, 0.6558, 0.6951], ["Ca", 0.0281, 0.7425, 0.6984], ["O", 0.8702, 0.5943, 0.7263], ["Ca", 0.099, 0.7626, 0.8152], ["O", 0.8041, 0.2868, 0.6977], ["Ca", 0.2047, 0.5036, 0.8362], ["O", 0.817, 0.9748, 0.8507], ["O", 0.455, 0.9382, 0.8559], ["Ca", 0.8816, 0.3967, 0.6025], ["Ca", 0.0078, 0.9442, 0.7562], ["Ca", 0.7439, 0.0965, 0.6743], ["N", 0.4583, 0.989, 0.5924], ["Ca", 0.0138, 0.7248, 0.6299], ["O", 0.8692, 0.5336, 0.7981], ["Ca", 0.9218, 0.2313, 0.727], ["Ta", 0.3135, 0.9903, 0.8691], ["O", 0.9287, 0.9335, 0.919], ["O", 0.4943, 0.2561, 0.7624], ["O", 0.4572, 0.9091, 0.7744], ["Ta", 0.561, 0.1252, 0.7666], ["O", 0.5565, 0.8735, 0.6849], ["Ca", 0.699, 0.3569, 0.6666], ["O", 0.0954, 0.8057, 0.7723], ["N", 0.1462, 0.7817, 0.5899], ["O", 0.1837, 0.0724, 0.8766], ["O", 0.632, 0.418, 0.8339], ["Ca", 0.6667, 0.0214, 0.6142], ["O", 0.2883, 0.3804, 0.8582], ["O", 0.1033, 0.5723, 0.9089], ["O", 0.0759, 0.184, 0.7575], ["O", 0.9806, 0.4459, 0.963], ["O", 0.8308, 0.0106, 0.6433], ["Ca", 0.6512, 0.3407, 0.8773], ["Ca", 0.7942, 0.0317, 0.9398], ["O", 0.7228, 0.8534, 0.9663], ["Ca", 0.5004, 0.7658, 0.9481], ["O", 0.4914, 0.3709, 0.8988], ["O", 0.0871, 0.448, 0.7494], ["Ca", 0.9836, 0.5835, 0.7592], ["Ca", 0.7549, 0.8401, 0.6771], ["Ta", 0.7666, 0.8616, 0.8209], ["O", 0.3297, 0.1327, 0.6756], ["Ta", 0.3109, 0.2751, 0.8837], ["Ca", 0.8441, 0.8624, 0.6125], ["Ca", 0.0324, 0.1813, 0.6171], ["O", 0.2131, 0.2648, 0.6496], ["Ca", 0.0958, 0.0575, 0.6803], ["O", 0.8428, 0.6785, 0.5926], ["Ca", 0.4651, 0.6958, 0.7806], ["N", 0.8491, 0.7421, 0.8353], ["Ca", 0.4706, 0.1718, 0.6205], ["Ca", 0.2704, 0.8613, 0.7425], ["O", 0.5143, 0.5601, 0.9623], ["Ca", 0.096, 0.6789, 0.95], ["Ca", 0.6514, 0.0036, 0.8826], ["O", 0.6474, 0.6567, 0.7974], ["O", 0.1525, 0.3642, 0.5914], ["Ca", 0.9501, 0.9129, 0.8772], ["O", 0.846, 0.1866, 0.5915], ["O", 0.2244, 0.2832, 0.9149], ["O", 0.6607, 0.3266, 0.5909], ["O", 0.339, 0.6673, 0.5912], ["O", 0.4821, 0.0482, 0.7299], ["O", 0.727, 0.2208, 0.9018], ["O", 0.6211, 0.3039, 0.9609], ["Ca", 0.7109, 0.3705, 0.7258], ["O", 0.058, 0.3558, 0.8047], ["O", 0.8764, 0.9547, 0.7933], ["Ca", 0.6635, 0.5035, 0.6128], ["O", 0.2943, 0.9699, 0.8247], ["O", 0.6355, 0.8628, 0.9131], ["O", 0.3643, 0.9921, 0.9029], ["O", 0.5842, 0.8521, 0.8167], ["O", 0.6694, 0.8494, 0.5911], ["O", 0.2917, 0.3305, 0.7063], ["Ca", 0.3549, 0.1623, 0.7201], ["Ca", 0.3961, 0.9535, 0.6765], ["N", 0.5716, 0.123, 0.8067], ["O", 0.2775, 0.6318, 0.9619], ["Ta", 0.3828, 0.3458, 0.6716], ["O", 0.5436, 0.979, 0.9636], ["O", 0.3208, 0.1854, 0.9641], ["O", 0.8384, 0.0123, 0.7081], ["O", 0.023, 0.0193, 0.5908], ["O", 0.194, 0.8952, 0.9622], ["O", 0.4938, 0.6862, 0.7351], ["Ta", 0.1427, 0.3567, 0.7726], ["Ca", 0.823, 0.2985, 0.8047], ["O", 0.4257, 0.1877, 0.861], ["Ca", 0.4662, 0.4723, 0.7355], ["Ca", 0.3389, 0.4883, 0.6174], ["Ca", 0.4241, 0.0621, 0.9466], ["O", 0.546, 0.3792, 0.6999], ["O", 0.0192, 0.5167, 0.8514], ["Ta", 0.7438, 0.5795, 0.8149], ["Ca", 0.47, 0.371, 0.9432], ["Ca", 0.6118, 0.9186, 0.7272], ["O", 0.2411, 0.759, 0.7036], ["Ca", 0.1159, 0.0605, 0.9435], ["N", 0.7523, 0.2241, 0.7597], ["O", 0.4811, 0.4727, 0.59], ["O", 0.5201, 0.3639, 0.6446], ["O", 0.4213, 0.5335, 0.6638]]}, "definitions": "The barrier for holes is the channel's valence edge less the insulator's, and that for electrons is the insulator's conduction edge less the channel's. By our own rule, the glass's valence edge passes over one filled level for every 20 anions, which in oxides usually puts it 0.2 to 0.7 eV under the highest, and with nitrogen can put it further. Its conduction edge passes over up to as many empty levels that are spread over fewer than ten atoms.", "run_times": ["r²SCAN and HSE06 on the channel's crystal (4 atoms): 11 s on 16 vCPUs (Intel Xeon).", "melt, quench and vibrations of the glass with PET-MAD, 6 runs (112 atoms): 2,282 to 2,369 s each on 4 vCPUs (AMD EPYC).", "r²SCAN relaxation of the glass in the DFT code, 6 runs (112 atoms): 209 to 995 s each on 16 vCPUs (AMD EPYC, Intel Xeon).", "levels of the glass in the DFT code, once with HSE06 and twice with dielectric-dependent PBE0, 6 runs (112 atoms): 305 to 668 s each on 16 vCPUs (AMD EPYC, Intel Xeon).", "melt and quench of the insulator on the channel with PET-MAD, 10 runs (289 atoms): 1,284 to 3,739 s each on 16 vCPUs (AMD EPYC).", "r²SCAN relaxation of the stack in the DFT code, 10 runs (379 atoms): 475 to 1,218 s each on 16 vCPUs (AMD EPYC, Intel Xeon)."]}